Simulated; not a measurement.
{"material": "LaScO₃/Ca₀.₅Pb₀.₅HfO₃ on LaScO₃(001)", "family": "junctions of perovskite oxides", "design": {"substrate": "LaScO3", "face": "001", "first": "LaScO3", "second": "Ca0.5Pb0.5HfO3"}, "junction": "LaScO₃/Ca₀.₅Pb₀.₅HfO₃ on LaScO₃(001)", "structure": "perovskite", "substrate": "LaScO₃", "face": "(001)", "method": {"program": "dft", "version": "0.2.0 for most permittivities and relaxations of superlattices", "settings": "PAW at 520 eV. Each layer is relaxed in r²SCAN as a strained bulk crystal. Its band edges are those of a dielectric-dependent hybrid, which is PBE0 with its share of exact exchange set once to the inverse of the layer's electronic permittivity in r²SCAN. r²SCAN adds the shifts from a finer k-mesh and from spin–orbit coupling. The potentials at the atoms of an r²SCAN superlattice line up the two layers, whose middles are held while the interfaces relax, and the barriers are the mean of its two interfaces'."}, "check_against_measurements": {"summary": "The barrier for holes was compared with five measured junctions (Schafranek et al., 2011; Treske et al., 2015; Baniecki et al., 2017; Kim et al., 2019; Hoffmann et al., 2026), which are too few for a verdict. Two of the five are photoemission values that their authors think 0.3 and 0.4 eV too small, and two more junctions were left out since laboratories disagree. Its mean error was 0.58 eV in a value, more than the measured values' mean size of 0.34 eV, and 0.43 eV in a change between two junctions, which beats predicting no change (0.73 eV) only through one of the five. Two barriers calculated as 1.1 eV were measured as 0.16 and 0.30 eV, and one calculated as −0.54 eV as 0.15 eV. HSE06, which hadn't been chosen beforehand, did better on the same five, with 0.37 eV in a value and 0.16 eV in a change. The barrier for electrons did worse than predicting no change, with a mean error of 1.2 eV on six junctions, whose values were derived from valence offsets and gaps, or from tunnelling fits that their authors call underestimates (Kim et al., 2017 and 2019; Cho et al., 2021). Alloys and the gaps are unchecked.", "properties": {"barrier for holes": {"bar": "missed, with too few cases, an error in a change of 0.43 eV, against a bar of 0.35 and 0.73 for predicting no change, and an error in a value of 0.58 eV, against a bar of 0.17", "least_change_taken_as_resolved": "0.75 eV"}}, "failed": {"barrier for electrons": "an error in a change of 0.83 eV, against a bar of 0.13 and 0.27 for predicting no change"}}, "warnings": "An alloy is one small ordered cell, the interfaces are undoped, and the atoms don't vibrate. Whether a layer could be grown, or would relax its strain, separate or take another structure, is untested. Each bulk layer keeps a centre of inversion, so a ferroelectric is calculated unpolarised. The superlattice's free planes can polarise. In five junctions with a titanate, barring their moves in the plane changed the r²SCAN line-up by up to 0.05 eV. Relaxed in the DFT code's r²SCAN, eleven alloys' lattice constants lay from 0.1% below to 0.8% above the interpolated ones, so an alloy's strains can be out by that much. Two B cations in equal amounts are in rock-salt order, whose gap may be far from a random alloy's. The layers share an AO plane at one interface and a BO₂ plane at the other, and the barriers are the mean of the two. Those planes leave no charge even where the cations' valences differ, so any electron gas is left out.", "definitions": "The barrier for electrons is the second layer's conduction edge less the first's, and that for holes is the first's valence edge less the second's. Of the four methods, the last is the result, and the only one that the check against measurements speaks of. The substrate only sets the lattice in the plane. Strain is positive under tension, against a lattice that in an alloy is interpolated linearly between calculated ones.", "barriers_from_the_first_layer_into_the_second_eV": {"r²SCAN": {"electrons": 0.063, "holes": -0.732}, "HSE06": {"electrons": -0.394, "holes": -1.007}, "dielectric-dependent hybrid": {"electrons": -0.388, "holes": -1.029}, "that hybrid with spin–orbit coupling": {"electrons": -0.755, "holes": -1.025}}, "calculated_alignment": "straddling (type I)", "layers": [{"material": "LaScO₃", "is_an_ordered_model_of_an_alloy": false, "strains_along_the_cell_vectors_in_the_plane_percent": [0.0, 0.0], "principal_strains_in_the_plane_percent": [0.0, 0.0], "strain_along_the_growth_percent": -0.12, "mean_bonds_A": {"Sc–O": 2.104}, "mean_B_O_B_angles_degrees": {"in the plane": 149.3, "across the plane": 147.5}, "electronic_permittivity_r2scan": 4.64, "share_of_exact_exchange": 0.216, "orbitals_of_the_edges_r2scan": {"valence": {"O 2p": 0.96, "La 5p": 0.011, "La 5d": 0.019, "La 4f": 0.006}, "conduction": {"O 2p": 0.022, "Sc 3d": 0.63, "La 5d": 0.099, "La 4f": 0.249}}, "gap_eV": {"r²SCAN": 4.437, "HSE06": 5.776, "dielectric-dependent hybrid": 6.172, "that hybrid with spin–orbit coupling": 6.168}, "structure_before_relaxing_A": {"symbols": ["O", "O", "O", "O", "O", "O", "O", "O", "O", "O", "O", "O", "Sc", "Sc", "Sc", "Sc", "La", "La", "La", "La"], "cell": [[5.733, 0.0, 0.0], [0.0, 5.733, 0.0], [0.0, 0.0, 8.107]], "positions": [[1.289925, 1.576575, -0.202692], [4.156425, 1.289925, 0.202692], [1.576575, 4.443075, -0.202692], [4.443075, 4.156425, 0.202692], [0.286626, 0.0, 2.02675], [2.579874, 2.8665, 2.02675], [1.289925, 1.576575, 4.256192], [4.156425, 1.289925, 3.850808], [1.576575, 4.443075, 4.256192], [4.443075, 4.156425, 3.850808], [-0.286626, 0.0, 6.08025], [3.153126, 2.8665, 6.08025], [0.0, 0.0, 0.0], [2.8665, 2.8665, 0.0], [0.0, 0.0, 4.0535], [2.8665, 2.8665, 4.0535], [2.8665, 0.0, 2.02675], [0.0, 2.8665, 2.02675], [2.8665, 0.0, 6.08025], [0.0, 2.8665, 6.08025]]}, "structure_after_relaxing_A": {"symbols": ["O", "O", "O", "O", "O", "O", "O", "O", "O", "O", "O", "O", "Sc", "Sc", "Sc", "Sc", "La", "La", "La", "La"], "cell": [[5.733, 0.0, 0.0], [0.0, 5.733, 0.0], [0.0, 0.0, 8.097501]], "positions": [[1.182107, 1.69116, 7.6738], [4.048607, 1.17534, 0.423701], [1.684393, 4.55766, 7.6738], [4.550893, 4.04184, 0.423701], [0.56364, 0.175148, 2.024375], [2.30286, 3.041648, 2.024375], [1.182107, 1.69116, 4.472452], [4.048607, 1.17534, 3.625049], [1.684393, 4.55766, 4.472452], [4.550893, 4.04184, 3.625049], [5.16936, -0.175148, 6.073126], [3.43014, 2.691352, 6.073126], [0.0, 0.0, -0.0], [2.8665, 2.8665, -0.0], [0.0, 0.0, 4.048751], [2.8665, 2.8665, 4.048751], [2.921745, -0.229547, 2.024375], [-0.055245, 2.636953, 2.024375], [2.811255, 0.229547, 6.073126], [0.055245, 3.096047, 6.073126]]}}, {"material": "Ca₀.₅Pb₀.₅HfO₃", "is_an_ordered_model_of_an_alloy": true, "strains_along_the_cell_vectors_in_the_plane_percent": [0.1, 0.1], "principal_strains_in_the_plane_percent": [0.1, 0.1], "strain_along_the_growth_percent": 0.0, "mean_bonds_A": {"Hf–O": 2.087}, "mean_B_O_B_angles_degrees": {"in the plane": 152.8, "across the plane": 151.7}, "electronic_permittivity_r2scan": 4.85, "share_of_exact_exchange": 0.206, "orbitals_of_the_edges_r2scan": {"valence": {"O 2p": 0.746, "Pb 6s": 0.244}, "conduction": {"O 2s": 0.113, "O 2p": 0.12, "Hf 5s": 0.006, "Hf 6s": 0.019, "Hf 5d": 0.131, "Ca 4s": 0.09, "Pb 6p": 0.515}}, "gap_eV": {"r²SCAN": 3.768, "HSE06": 4.375, "dielectric-dependent hybrid": 4.755, "that hybrid with spin–orbit coupling": 4.388}, "structure_before_relaxing_A": {"symbols": ["O", "O", "O", "O", "O", "O", "O", "O", "O", "O", "O", "O", "Hf", "Hf", "Hf", "Hf", "Ca", "Pb", "Ca", "Pb"], "cell": [[5.733, 0.0, 0.0], [0.0, 5.733, 0.0], [0.0, 0.0, 8.094913]], "positions": [[1.289925, 1.576575, -0.202353], [4.156425, 1.289925, 0.202353], [1.576575, 4.443075, -0.202353], [4.443075, 4.156425, 0.202353], [0.286678, 0.0, 2.023728], [2.579822, 2.8665, 2.023728], [1.289925, 1.576575, 4.249809], [4.156425, 1.289925, 3.845103], [1.576575, 4.443075, 4.249809], [4.443075, 4.156425, 3.845103], [-0.286678, 0.0, 6.071184], [3.153178, 2.8665, 6.071184], [0.0, 0.0, 0.0], [2.8665, 2.8665, 0.0], [0.0, 0.0, 4.047456], [2.8665, 2.8665, 4.047456], [2.8665, 0.0, 2.023728], [0.0, 2.8665, 2.023728], [2.8665, 0.0, 6.071184], [0.0, 2.8665, 6.071184]]}, "structure_after_relaxing_A": {"symbols": ["O", "O", "O", "O", "O", "O", "O", "O", "O", "O", "O", "O", "Hf", "Hf", "Hf", "Hf", "Ca", "Pb", "Ca", "Pb"], "cell": [[5.733, 0.0, 0.0], [0.0, 5.733, 0.0], [0.0, 0.0, 8.100308]], "positions": [[1.235062, 1.630657, 7.765996], [4.037751, 1.175417, 0.400654], [1.695249, 4.557583, 7.699655], [4.497938, 4.102343, 0.334313], [0.539497, 0.003313, 2.025077], [2.444472, 3.097795, 2.025077], [1.235062, 1.630657, 4.384467], [4.037751, 1.175417, 3.6495], [1.695249, 4.557583, 4.450808], [4.497938, 4.102343, 3.715841], [5.193503, -0.003313, 6.075231], [3.288528, 2.635205, 6.075231], [-0.0, -0.0, -0.0], [2.8665, 2.8665, -0.0], [-0.0, -0.0, 4.050154], [2.8665, 2.8665, 4.050154], [2.907921, -0.212572, 2.025077], [-0.060753, 2.747458, 2.025077], [2.825079, 0.212572, 6.075231], [0.060753, 2.985542, 6.075231]]}}], "superlattice": {"thicknesses_A": {"Ca₀.₅Pb₀.₅HfO₃": 22.3, "LaScO₃": 26.3}, "atoms_held": [1, 3, 6, 8, 11, 14, 17, 20, 23, 26, 29, 31, 34, 36, 39, 42, 45, 48, 51, 53, 56, 59, 63, 66, 70, 73, 76, 79, 82, 85, 89, 92, 95, 98, 102, 105, 108, 111, 115, 118], "structure_before_relaxing_A": {"symbols": ["O", "O", "O", "O", "O", "O", "O", "O", "O", "O", "O", "O", "O", "O", "O", "O", "O", "O", "O", "O", "O", "O", "O", "O", "O", "O", "O", "O", "O", "O", "O", "O", "O", "Hf", "Hf", "Hf", "Hf", "Hf", "Hf", "Hf", "Hf", "Hf", "Hf", "Hf", "Ca", "Ca", "Ca", "Pb", "Pb", "Pb", "Ca", "Ca", "Pb", "Pb", "Pb", "O", "O", "O", "O", "O", "O", "O", "O", "O", "O", "O", "O", "O", "O", "O", "O", "O", "O", "O", "O", "O", "O", "O", "O", "O", "O", "O", "O", "O", "O", "O", "O", "O", "O", "O", "O", "O", "O", "O", "Sc", "Sc", "Sc", "Sc", "Sc", "Sc", "Sc", "Sc", "Sc", "Sc", "Sc", "Sc", "Sc", "La", "La", "La", "La", "La", "La", "La", "La", "La", "La", "La", "La", "La"], "cell": [[5.733, 0.0, 0.0], [0.0, 5.733, 0.0], [0.0, 0.0, 48.592725]], "positions": [[1.235062, 1.630657, 48.258413], [1.235062, 1.630657, 7.765996], [1.235062, 1.630657, 15.866304], [4.037751, 1.175417, 8.500962], [4.037751, 1.175417, 16.60127], [1.695249, 4.557583, 48.192072], [1.695249, 4.557583, 7.699655], [1.695249, 4.557583, 15.799963], [4.497938, 4.102343, 8.434621], [4.497938, 4.102343, 16.534929], [0.539497, 0.003313, 2.025077], [0.539497, 0.003313, 10.125385], [0.539497, 0.003313, 18.225693], [2.444472, 3.097795, 2.025077], [2.444472, 3.097795, 10.125385], [2.444472, 3.097795, 18.225693], [1.235062, 1.630657, 4.384467], [1.235062, 1.630657, 12.484775], [1.235062, 1.630657, 20.585083], [4.037751, 1.175417, 3.6495], [4.037751, 1.175417, 11.749808], [4.037751, 1.175417, 19.850116], [1.695249, 4.557583, 4.450808], [1.695249, 4.557583, 12.551116], [1.695249, 4.557583, 20.651424], [4.497938, 4.102343, 3.715841], [4.497938, 4.102343, 11.816149], [4.497938, 4.102343, 19.916457], [5.193503, 5.729687, 6.075231], [5.193503, 5.729687, 14.175539], [3.288528, 2.635205, 6.075231], [3.288528, 2.635205, 14.175539], [3.288528, 2.635205, 22.275847], [-0.0, -0.0, -0.0], [-0.0, -0.0, 8.100308], [-0.0, -0.0, 16.200616], [2.8665, 2.8665, 8.100308], [2.8665, 2.8665, 16.200616], [-0.0, -0.0, 4.050154], [-0.0, -0.0, 12.150462], [-0.0, -0.0, 20.25077], [2.8665, 2.8665, 4.050154], [2.8665, 2.8665, 12.150462], [2.8665, 2.8665, 20.25077], [2.907921, 5.520428, 2.025077], [2.907921, 5.520428, 10.125385], [2.907921, 5.520428, 18.225693], [5.672247, 2.747458, 2.025077], [5.672247, 2.747458, 10.125385], [5.672247, 2.747458, 18.225693], [2.825079, 0.212572, 6.075231], [2.825079, 0.212572, 14.175539], [0.060753, 2.985542, 6.075231], [0.060753, 2.985542, 14.175539], [0.060753, 2.985542, 22.275847], [1.182107, 1.69116, 23.876521], [1.182107, 1.69116, 31.974022], [1.182107, 1.69116, 40.071523], [4.048607, 1.17534, 24.723923], [4.048607, 1.17534, 32.821424], [4.048607, 1.17534, 40.918925], [4.048607, 1.17534, 0.423701], [1.684393, 4.55766, 23.876521], [1.684393, 4.55766, 31.974022], [1.684393, 4.55766, 40.071523], [4.550893, 4.04184, 24.723923], [4.550893, 4.04184, 32.821424], [4.550893, 4.04184, 40.918925], [4.550893, 4.04184, 0.423701], [0.56364, 0.175148, 26.324597], [0.56364, 0.175148, 34.422098], [0.56364, 0.175148, 42.519599], [2.30286, 3.041648, 26.324597], [2.30286, 3.041648, 34.422098], [2.30286, 3.041648, 42.519599], [1.182107, 1.69116, 28.772674], [1.182107, 1.69116, 36.870175], [1.182107, 1.69116, 44.967676], [4.048607, 1.17534, 27.925271], [4.048607, 1.17534, 36.022772], [4.048607, 1.17534, 44.120273], [1.684393, 4.55766, 28.772674], [1.684393, 4.55766, 36.870175], [1.684393, 4.55766, 44.967676], [4.550893, 4.04184, 27.925271], [4.550893, 4.04184, 36.022772], [4.550893, 4.04184, 44.120273], [5.16936, 5.557852, 22.275847], [5.16936, 5.557852, 30.373348], [5.16936, 5.557852, 38.470849], [5.16936, 5.557852, 46.56835], [3.43014, 2.691352, 30.373348], [3.43014, 2.691352, 38.470849], [3.43014, 2.691352, 46.56835], [-0.0, -0.0, 24.300222], [-0.0, -0.0, 32.397723], [-0.0, -0.0, 40.495224], [2.8665, 2.8665, 24.300222], [2.8665, 2.8665, 32.397723], [2.8665, 2.8665, 40.495224], [2.8665, 2.8665, -0.0], [-0.0, -0.0, 28.348973], [-0.0, -0.0, 36.446474], [-0.0, -0.0, 44.543975], [2.8665, 2.8665, 28.348973], [2.8665, 2.8665, 36.446474], [2.8665, 2.8665, 44.543975], [2.921745, 5.503453, 26.324597], [2.921745, 5.503453, 34.422098], [2.921745, 5.503453, 42.519599], [5.677755, 2.636953, 26.324597], [5.677755, 2.636953, 34.422098], [5.677755, 2.636953, 42.519599], [2.811255, 0.229547, 22.275847], [2.811255, 0.229547, 30.373348], [2.811255, 0.229547, 38.470849], [2.811255, 0.229547, 46.56835], [0.055245, 3.096047, 30.373348], [0.055245, 3.096047, 38.470849], [0.055245, 3.096047, 46.56835]]}, "structure_after_relaxing_A": {"symbols": ["O", "O", "O", "O", "O", "O", "O", "O", "O", "O", "O", "O", "O", "O", "O", "O", "O", "O", "O", "O", "O", "O", "O", "O", "O", "O", "O", "O", "O", "O", "O", "O", "O", "Hf", "Hf", "Hf", "Hf", "Hf", "Hf", "Hf", "Hf", "Hf", "Hf", "Hf", "Ca", "Ca", "Ca", "Pb", "Pb", "Pb", "Ca", "Ca", "Pb", "Pb", "Pb", "O", "O", "O", "O", "O", "O", "O", "O", "O", "O", "O", "O", "O", "O", "O", "O", "O", "O", "O", "O", "O", "O", "O", "O", "O", "O", "O", "O", "O", "O", "O", "O", "O", "O", "O", "O", "O", "O", "O", "Sc", "Sc", "Sc", "Sc", "Sc", "Sc", "Sc", "Sc", "Sc", "Sc", "Sc", "Sc", "Sc", "La", "La", "La", "La", "La", "La", "La", "La", "La", "La", "La", "La", "La"], "cell": [[5.733, 0.0, 0.0], [0.0, 5.733, 0.0], [0.0, 0.0, 48.592725]], "positions": [[1.181082, 1.615522, 48.121357], [1.235062, 1.630657, 7.765996], [1.233455, 1.636406, 15.860649], [4.037751, 1.175417, 8.500962], [4.040648, 1.178514, 16.599066], [1.592209, 4.490649, 48.114122], [1.695249, 4.557583, 7.699655], [1.700693, 4.563531, 15.798553], [4.497938, 4.102343, 8.434621], [4.500679, 4.104879, 16.538566], [0.541412, -0.037068, 2.027978], [0.539497, 0.003313, 10.125385], [0.550231, 0.022223, 18.212257], [2.433353, 3.121082, 2.038934], [2.444472, 3.097795, 10.125385], [2.427166, 3.090346, 18.21229], [1.241944, 1.624258, 4.389013], [1.235062, 1.630657, 12.484775], [1.261386, 1.613798, 20.612398], [4.02872, 1.157807, 3.666666], [4.037751, 1.175417, 11.749808], [4.033657, 1.183459, 19.860168], [1.69947, 4.560937, 4.454711], [1.695249, 4.557583, 12.551116], [1.697237, 4.572196, 20.611715], [4.515092, 4.094877, 3.707633], [4.497938, 4.102343, 11.816149], [4.462729, 4.144916, 19.861974], [5.191184, 5.721056, 6.07756], [5.193503, 5.729687, 14.175539], [3.292803, 2.641114, 6.07806], [3.288528, 2.635205, 14.175539], [3.293217, 2.698639, 22.255309], [-0.034933, 0.017609, 0.051171], [0.0, 0.0, 8.100308], [0.003112, 0.005048, 16.194447], [2.8665, 2.8665, 8.100308], [2.867298, 2.867371, 16.196097], [-0.002014, 0.010654, 4.066269], [0.0, 0.0, 12.150462], [-0.004018, 0.00406, 20.228718], [2.869667, 2.859236, 4.037306], [2.8665, 2.8665, 12.150462], [2.868714, 2.881476, 20.239353], [2.900802, 5.495815, 2.073249], [2.907921, 5.520428, 10.125385], [2.9134, 5.517181, 18.213417], [5.700307, 2.822729, 1.99499], [5.672247, 2.747458, 10.125385], [5.673785, 2.759711, 18.217446], [2.822066, 0.21759, 6.073064], [2.825079, 0.212572, 14.175539], [0.06148, 2.994663, 6.072155], [0.060753, 2.985542, 14.175539], [0.057828, 2.935013, 22.41796], [1.23015, 1.645953, 23.986303], [1.182107, 1.69116, 31.974022], [1.179041, 1.691923, 40.075312], [4.064996, 1.175418, 24.704869], [4.048607, 1.17534, 32.821424], [4.045449, 1.173622, 40.918343], [3.9473, 1.050459, 0.34184], [1.768803, 4.616279, 23.987007], [1.684393, 4.55766, 31.974022], [1.683357, 4.557969, 40.072364], [4.547534, 4.053692, 24.763196], [4.550893, 4.04184, 32.821424], [4.549287, 4.041422, 40.92232], [4.563438, 4.017072, 0.245511], [0.54524, 0.160589, 26.345021], [0.56364, 0.175148, 34.422098], [0.558016, 0.170704, 42.515563], [2.313735, 3.031401, 26.346392], [2.30286, 3.041648, 34.422098], [2.303391, 3.041991, 42.516837], [1.180556, 1.689151, 28.774141], [1.182107, 1.69116, 36.870175], [1.175669, 1.685162, 44.944985], [4.049019, 1.170631, 27.938475], [4.048607, 1.17534, 36.022772], [4.04562, 1.169005, 44.115873], [1.688306, 4.556071, 28.780581], [1.684393, 4.55766, 36.870175], [1.675546, 4.551487, 44.955194], [4.559737, 4.028775, 27.947958], [4.550893, 4.04184, 36.022772], [4.554965, 4.032512, 44.147264], [5.220816, 5.738554, 22.248072], [5.168553, 5.556144, 30.382002], [5.16936, 5.557852, 38.470849], [5.188307, 5.599765, 46.577295], [3.4306, 2.687564, 30.381952], [3.43014, 2.691352, 38.470849], [3.40254, 2.673759, 46.564845], [0.01521, -0.03785, 24.322604], [0.0, 0.0, 32.397723], [-0.003225, -0.000313, 40.491562], [2.873609, 2.871724, 24.337205], [2.8665, 2.8665, 32.397723], [2.865539, 2.865742, 40.493855], [2.861789, 2.846468, 0.025036], [-0.00289, -0.008362, 28.361251], [0.0, 0.0, 36.446474], [0.001521, 0.000218, 44.530372], [2.872524, 2.865808, 28.362149], [2.8665, 2.8665, 36.446474], [2.857309, 2.8569, 44.545099], [2.913237, 5.507877, 26.33075], [2.921745, 5.503453, 34.422098], [2.916234, 5.500936, 42.517863], [5.689129, 2.618552, 26.34657], [5.677755, 2.636953, 34.422098], [5.677266, 2.636406, 42.518534], [2.829643, 0.212565, 22.360911], [2.812048, 0.228682, 30.376922], [2.811255, 0.229547, 38.470849], [2.801935, 0.212883, 46.575899], [0.054611, 3.09365, 30.375373], [0.055245, 3.096047, 38.470849], [0.030458, 3.091186, 46.538984]]}}, "run_times": ["r²SCAN relaxation of a strained layer in the DFT code, 4 runs (20 atoms): 45 to 117 s each on 16 vCPUs (Intel Xeon).", "r²SCAN bands and permittivity of a strained layer in the DFT code, 2 runs (20 atoms): 61 to 353 s each on 16 vCPUs (AMD EPYC, Intel Xeon).", "r²SCAN, HSE06, dielectric-dependent hybrid and spin–orbit levels of a strained layer in the DFT code, 2 runs (20 atoms): 133 to 187 s each on 16 vCPUs (AMD EPYC).", "r²SCAN relaxation of the superlattice (120 atoms): 623 s on 16 vCPUs (Intel Xeon)."]}